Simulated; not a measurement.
{"formula": "KBa2Nb3O10", "space_group": "P4/mmm", "property": "band gap", "method": {"name": "HSE06, without phonons or spin–orbit coupling, but for the values that name the coupling", "program": "dft", "known_error": "In our tests on 25 oxides of early transition metals to which it gave 2 to 4 eV, HSE06 missed the measured gap, mostly an edge of absorption, by 0.4 eV on average, and was usually too wide."}, "structure": {"cell": {"a": 3.958, "c": 15.594}, "sites": [["K", "1a", 0, 0, 0], ["Ba", "2g", 0, 0, 0.354], ["Nb", "1d", 0.5, 0.5, 0.5], ["Nb", "2h", 0.5, 0.5, 0.2037], ["O", "2e", 0, 0.5, 0.5], ["O", "2h", 0.5, 0.5, 0.0913], ["O", "2h", 0.5, 0.5, 0.3738], ["O", "4i", 0, 0.5, 0.2297]], "relaxed_in": "r²SCAN", "starting_structure": "a calculated one, made by putting other elements into a structure from the Materials Project or the Crystallography Open Database and relaxing it with the learned potential PET-OMat"}, "values": {"band_gap_eV": 2.83, "gap_type": "indirect", "valence_top_at": "A", "conduction_bottom_at": "Z", "least_direct_gap_eV": 3.24, "least_direct_gap_at": "Z", "band_gap_with_spin_orbit_eV": 2.83}, "ground_state": {"method": "r²SCAN", "program": "dft", "energy_above_hull_meV_per_atom": 26, "band_gap_eV": 1.95, "magnetic_order": "none"}, "notes_on_the_results": {"notes": ["Spin–orbit coupling doesn't change the gap in r²SCAN on this structure, and so is taken not to change HSE06's."]}, "run_times": {"this_property": ["HSE06 single point with band energies (16 atoms, 36 k-points, bands at 4 k-points): 21 s on 16 vCPUs (Intel Xeon).", "r²SCAN+SOC single point with band energies (16 atoms, 32 k-points, with a search for the band edges over many further k-points): 9 s on 16 vCPUs (Intel Xeon).", "Together these used 8.0 vCPU-minutes.", "Of these, the runs added for a study of the band edges with spin–orbit coupling (methods run: r²SCAN+SOC) used 2.4 vCPU-minutes.", "A calculation may also rest on runs that weren't added for it."]}}